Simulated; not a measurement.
{"formula": "SrGa2Te4", "space_group": "I422", "property": "Seebeck coefficient against doping and temperature", "of": {"carriers": "electrons"}, "method": {"name": "Boltzmann equation at a constant relaxation time, on HSE06's bands with spin–orbit coupling, as our own script fitted them to its levels and r²SCAN's", "program": "The DFT code and BoltzTraP2 26.3.1", "known_error": "In our tests on 16 doped crystals with gaps under 1 eV in r²SCAN, it missed 66 measured coefficients by 20 μV/K in the median, and nine in ten by under 70."}, "notes": ["BoltzTraP2 interpolated the bands from 82 k-points that symmetry leaves distinct, and misses further points near the edges by about 2 meV.", "Each mass is that of one parabolic band with as many electrons and the same conductivity or Seebeck coefficient. Those are of the electrons alone, and count the undoped crystal's own among them.", "The values without an axis are for grains of all orientations side by side.", "While one sign of carrier conducts, the coefficient depends on how the relaxation time changes with energy, and not on its length. The second set of values has scattering in proportion to the density of states, which in doped crystals missed measurements by more, nearly always falling short, and sometimes had the wrong sign.", "The highest power factor is sought among the dopings of 10¹⁷ to 10²¹ per cm³ that give the coefficient the carriers' own sign, and leave the Fermi level within 0.5 eV of the gap.", "Doping only moves the Fermi level in the static crystal's bands, which is crude at 10²¹ per cm³. Phonon drag and polarons are left out, and whether the crystal can be so doped or so heated isn't calculated.", "The remaining notes are on the crystal's structure and ground state.", "Without spin–orbit coupling, a narrow gap in r²SCAN+rVV10 of a compound of Sb, Te, Hg or Tl can be too wide as well as too narrow.", "With spin–orbit coupling a gap in r²SCAN+rVV10 is usually too narrow, so it needn't be nearer the real one than the gap without."], "caution": "Some of these results are doubtful; see the notes after them.", "structure": {"cell": {"a": 8.256, "c": 6.685}, "sites": [["Sr", "2a", 0, 0, 0], ["Ga", "4c", 0, 0.5, 0], ["Te", "8j", 0.1747, 0.6747, 0.25]], "relaxed_in": "r²SCAN+rVV10", "starting_structure": "a calculated one from the Materials Project"}, "values": {"net_doping_per_cm3": [1e+18, 1e+19, 1e+20, 1e+21], "seebeck_coefficient_microvolt_per_K": {"300 K": [-300, -125, -33, null], "600 K": [-389, -200, -64, null], "900 K": [-387, -249, -93, null]}, "seebeck_coefficient_with_scattering_by_density_of_states_microvolt_per_K": {"300 K": [-252, -90, -15, null], "600 K": [-339, -154, -32, null], "900 K": [-373, -198, -49, null]}, "seebeck_coefficient_by_axis_microvolt_per_K": {"a": {"300 K": [-300, -125, -33, null], "600 K": [-388, -200, -64, null], "900 K": [-406, -249, -93, null]}, "c": {"300 K": [-301, -126, -32, null], "600 K": [-389, -200, -63, null], "900 K": [-354, -249, -93, null]}}, "conductivity_over_relaxation_time_1e18_per_ohm_m_s": {"300 K": [0.13, 1.2, 10, null], "600 K": [0.12, 1.2, 10, null], "900 K": [0.13, 1.1, 10, null]}, "conductivity_over_relaxation_time_by_axis_1e18_per_ohm_m_s": {"a": {"300 K": [0.12, 1.2, 10, null], "600 K": [0.12, 1.1, 9.9, null], "900 K": [0.13, 1.1, 9.6, null]}, "c": {"300 K": [0.13, 1.3, 11, null], "600 K": [0.13, 1.3, 11, null], "900 K": [0.15, 1.2, 11, null]}}, "undoped_seebeck_coefficient_microvolt_per_K": {"600 K": -234, "900 K": -199}, "undoped_seebeck_coefficient_with_scattering_by_density_of_states_microvolt_per_K": {"600 K": -560, "900 K": -412}, "undoped_seebeck_coefficient_by_axis_microvolt_per_K": {"a": {"600 K": -463, "900 K": -316}, "c": {"600 K": 25, "900 K": -48}}, "undoped_conductivity_over_relaxation_time_1e18_per_ohm_m_s": {"600 K": 0.0031, "900 K": 0.058}, "undoped_conductivity_over_relaxation_time_by_axis_1e18_per_ohm_m_s": {"a": {"600 K": 0.0024, "900 K": 0.049}, "c": {"600 K": 0.0043, "900 K": 0.075}}, "undoped_carriers_of_each_sign_per_cm3": {"600 K": 1.8e+16, "900 K": 3.7e+17}, "fermi_level_above_the_conduction_band_bottom_eV": {"300 K": [-0.02, 0.07, 0.32, null], "600 K": [-0.1, 0.04, 0.32, null], "900 K": [-0.2, -0.01, 0.3, null]}, "conductivity_mass_in_electron_masses": {"300 K": [0.23, 0.23, 0.27, null], "600 K": [0.23, 0.24, 0.27, null], "900 K": [0.25, 0.25, 0.28, null]}, "seebeck_mass_in_electron_masses": {"300 K": [0.22, 0.22, 0.23, null], "600 K": [0.22, 0.22, 0.23, null], "900 K": [0.22, 0.23, 0.24, null]}, "highest_power_factor_over_relaxation_time_1e10_W_per_m_K2_s": {"300 K": 1.9, "600 K": 5.2, "900 K": 9.3}, "doping_at_that_power_factor_per_cm3": {"300 K": 9e+18, "600 K": 2e+19, "900 K": 5e+19}, "seebeck_coefficient_at_that_power_factor_microvolt_per_K": {"300 K": -133, "600 K": -137, "900 K": -137}, "gap_of_these_bands_eV": 0.71}, "ground_state": {"method": "r²SCAN+rVV10", "program": "dft", "energy_above_hull_meV_per_atom": 11, "magnetic_order": "none"}, "notes_on_the_results": {"notes": ["The bands are r²SCAN's, corrected by a fit to HSE06's own levels at 36 k-points. Near the edges the fit misses a point that is left out of it by about 2 meV, on average.", "The bands have a gap of 0.71 eV, against a gap of 0.39 eV in r²SCAN with spin–orbit coupling.", "Within 0.3 eV of their bottom, the conduction bands have minima at the zone-boundary point k = (1, 0, 0) (one valley). Here k is in the reciprocal axes of the conventional cell. Valleys with a barrier of under 15 meV between them count as one.", "The undoped crystal's own electrons and holes change the coefficient by 10 μV/K or more up to 10¹⁸ per cm³ at 900 K, and the second set's often at heavier doping and lower temperature too. Those values hang on the gap, and on giving electrons and holes the same relaxation time.", "The undoped values hang on the gap, and the coefficient above all on the assumption that electrons and holes have the same relaxation time. At 600 K they hold only for a perfect crystal, since a real one's defects can outnumber so few carriers. At 300 K the gap is too wide for the sums to give them.", "A null Seebeck coefficient at one doping is where the Fermi level would lie over 0.5 eV beyond the gap, which wasn't calculated.", "The remaining notes are on the crystal's structure and ground state.", "The crystal lies 11 meV per atom above another structure of this formula, a measured one (COD 1536651) in space group Cccm."]}, "run_times": {"this_property": ["r²SCAN single point, 2 runs (7 atoms): 6 s (45 k-points) and 11 s (192 k-points) on 4 vCPUs (AMD EPYC).", "r²SCAN single point with band energies, 2 runs (7 atoms, 96 k-points): 9 s (bands at 6 k-points) and 18 s (bands at 59 k-points) on 4 vCPUs (AMD EPYC).", "r²SCAN+SOC single point with band energies, 3 runs (7 atoms, 96 k-points): from 29 s (bands at 37 k-points) to 51 s (bands at 85 k-points) on 16 vCPUs (Intel Xeon), summing to 1.9 min.", "r²SCAN+SOC single point with band energies, 2 runs (7 atoms, 96 k-points): 43 s (bands at 4 k-points) and 60 s (bands at 6 k-points) on 4 vCPUs (Intel Xeon).", "Gaussian-process model of a hybrid's correction to the bands, 3 runs: 2 s each on 4 vCPUs (AMD EPYC), summing to 6 s.", "HSE06+SOC single point with band energies, 2 runs (7 atoms, 3×3×3 k-mesh, light settings): 99 s (bands at 12 k-points) and 5.1 min (bands at 18 k-points) on 16 vCPUs.", "BoltzTraP2, band interpolation and Boltzmann transport (7 atoms, 10 bands, 82 irreducible k-points): 7 s on 4 vCPUs (AMD EPYC).", "BoltzTraP2, band interpolation and search for valleys (7 atoms, 10 bands, 82 irreducible k-points): 3 s on 4 vCPUs (AMD EPYC).", "Together these used 2.5 vCPU-hours."]}}